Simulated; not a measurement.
{"fragment": "CHCCHCO", "formula": "C4H2O", "face": "Ru(10-11)", "about": "Part of a network of reactions for the thermal atomic layer deposition of Ru on itself. The slab was cut from the crystal at rev-vdW-DF2's lattice (a = 2.711, c = 4.276 Å), and is 6.5 Å thick, with its lowest 50% of atoms held. In rev-vdW-DF2 its surface energy is 10% above that of the lowest face that was tried, (0001). In rev-vdW-DF2's tests of this slab with Cl, CO and an adatom, a finer k-mesh than the energies' moved an energy of adsorption by up to 0.02 eV (1.0%), a wider cell (where the site was the same) by 0.008 eV (0.4%), and more held layers by 0.09 eV (4.8%), where the percentages are of those energies' mean size.", "method": "Plane-wave PAW DFT. rev-vdW-DF2 made the structures and vibrations, from starts that learned potentials proposed, and r²SCAN+rVV10, optB88-vdW and RPBE are single points on those structures. optB88-vdW is close kin to rev-vdW-DF2, so their agreement shows little, and RPBE has no dispersion, so it binds large fragments too weakly. A star marks what is adsorbed. Each fragment is alone in its cell on a clean face, where a film that grows is crowded and rough. Energies are electronic, with no zero-point energy unless they say so. The slab is Ru56, with its lowest 28 atoms held, in a cell of 0.93 nm² by 22.5 Å, with a dipole correction. Its k-mesh is 2×2 shifted for structures and 3×3 for energies, which are extrapolated from a Gaussian smearing of 0.2 eV. Each energy had a search for lower electronic states. rev-vdW-DF2's also tested for a magnet, and the other methods have spin only where it found one. Free molecules and solids were relaxed in rev-vdW-DF2 too, in cells and meshes of their own, and each method has one cutoff for them and the slab. Atoms count as bonded within 1.22 times the sum of their covalent radii plus 0.1 Å, and hollows of different stacking aren't told apart. Wavenumbers are with the slab held still, so by the reduced mass the stretch of a bond to one of its atoms is too low, by up to about half where that atom is much the lighter.", "search": "The learned potential PET-MAD relaxed 112 starts, which were made by docking it at random sites. It then tried 96 changes to the lowest. Another learned potential relaxed 144 more starts. DFT relaxed 5 of the proposed structures.", "known_errors": ["Against 9 binding energies of H, O and small molecules on Ru, Rh and Ir, derived from measurements, the mean absolute error was 0.33 eV (29% of the mean size) in rev-vdW-DF2, 0.49 (43%) in r²SCAN+rVV10, 0.33 (29%) in optB88-vdW and 0.29 (25%) in RPBE. In rev-vdW-DF2, all of them were too strong. RPBE's error is mostly that of NH₃ and two alkanes, which it binds too weakly or not at all. In rev-vdW-DF2, 7 differences between them of over 0.2 eV (0.61 on average) were 25% off, and 100% had the right sign. So rev-vdW-DF2 missed our pass mark (0.2 eV and 25%, with differences under 50% off and 85% right in sign). Trends between faces are barely tested. No measured case had a halogen, a precursor or a large ligand, or was on Mo or a compound.", "A random 75 early fragments were searched again, about three times as hard and from another seed. In rev-vdW-DF2 that found a state over 0.1 eV lower (3% of a mean formation energy) in 6 of them, by at most 0.8 eV. The larger ones among them had had about 50 to 65 starts on PET-MAD, where later ones have 112."], "first_starts_that_became_something_else_on_PET-MAD": {"CHC(O)CHC*": 1, "CHCCCO* + H*": 1, "cyclo[C(O)CHCCH]*": 1}, "adsorption_energy_eV": {"reaction": "CHCCHCO(g) → CHCCHCO*", "rev-vdW-DF2": -5.24, "r²SCAN+rVV10": -5.79, "optB88-vdW": -4.97, "RPBE": -3.59, "range": "2.20 eV, 45% of their mean size (0.82 eV without RPBE)", "signs": "agree"}, "formation_energy_eV": {"reaction": "4 CH4(g) + H2O(g) → CHCCHCO* + 8 H2(g)", "rev-vdW-DF2": 3.34, "r²SCAN+rVV10": 3.7, "optB88-vdW": 3.46, "RPBE": 5.22, "range": "1.88 eV, 48% of their mean size (0.36 eV without RPBE)", "signs": "agree"}, "desorption": {"about": "Whole, by detailed balance with an ideal gas, assuming that every collision sticks with no barrier, on 15 sites a nm². It may react sooner. The adsorbate's atoms vibrate harmonically on a rigid slab, with imaginary modes and those under 50 cm⁻¹ raised to that, which understates the entropy of what is loosely bound.", "°C": [200, 300, 400], "rev-vdW-DF2_zero_point_change_on_adsorbing_eV": 0.06, "free_energy_of_adsorption_at_10_Pa_eV": {"rev-vdW-DF2": [-3.67, -3.34, -3.02], "r²SCAN+rVV10": [-4.22, -3.89, -3.57], "optB88-vdW": [-3.4, -3.07, -2.75], "RPBE": [-2.02, -1.69, -1.37]}, "log10_rate_constant_per_s": {"rev-vdW-DF2": [-35.1, -25.4, -18.7], "r²SCAN+rVV10": [-41.0, -30.3, -22.8], "optB88-vdW": [-32.2, -23.1, -16.7], "RPBE": [-17.5, -10.9, -6.3], "range": [23.5, 19.4, 16.5], "range_without_RPBE": [8.8, 7.2, 6.1]}}, "in_rev-vdW-DF2": {"bonded": "C to 2 Ru (×3); C to 1 Ru; O to 2 Ru", "bonds_to_the_slab_Å": {"C1–Ru(s)": [2.04, 2.21], "C3–Ru(s)": [2.02, 2.28], "C4–Ru(s)": [2.26], "C6–Ru(s)": [2.06, 2.22], "O7–Ru(s)": [2.09, 2.14]}, "own_bonds_Å": {"C1–H2": 1.09, "C1–C3": 1.38, "C3–C4": 1.41, "C4–H5": 1.1, "C4–C6": 1.43, "C6–O7": 1.37}, "bader_charge_e": -1.17, "bader_charges_e": {"C1": -0.27, "H2": 0.09, "C3": -0.31, "C4": -0.03, "H5": 0.08, "C6": 0.29, "O7": -1.01}, "work_function_eV": {"clean": 5.2, "with_it": 4.79}, "d_band_centre_of_the_bonded_atoms_when_clean_eV": -1.38, "largest_move_of_a_slab_atom_Å": 0.16, "wavenumbers_cm-1": "198 247 267 283 362 374 435 467 507 538 586 687 819 948 975 1020 1147 1285 1539 3031 3083", "poses_and_their_eV_above_it_on_the_structures_mesh": [["C to 2 Ru (×3); C to 1 Ru; O to 2 Ru", 0.0], ["C to 3 Ru (×2); C to 2 Ru; O to 1 Ru", 0.01], ["C to 2 Ru (×2); C to 1 Ru; C to 3 Ru; O to 1 Ru", 0.03], ["C to 3 Ru (×3); C to 1 Ru; O to 1 Ru", 0.11], ["C to 2 Ru (×2); C to 1 Ru (×2)", 0.5]], "structure_Å": "C1 0.00 0.00 1.62; H2 0.74 0.00 2.42; C3 -1.25 -0.57 1.58; C4 -2.59 -0.67 2.00; H5 -3.04 -0.02 2.76; C6 -3.38 -1.61 1.26; O7 -4.73 -1.59 1.49; Ru(s) -0.33 1.29 0.08; Ru(s) -0.31 -1.57 0.09; Ru(s) -2.62 -0.13 -0.20; Ru(s) -2.67 -2.87 -0.20; Ru(s) -5.31 -0.11 0.06; Ru(s) -5.32 -2.98 0.06"}, "run_times": ["a search for a fragment's poses with the learned potential PET-MAD (63 atoms): 683 s on 16 vCPUs (Intel Xeon).", "relaxations with a learned potential, and not DFT (63 atoms): 26 s on one shared H100.", "rev-vdW-DF2 relaxation of a slab, 6 runs (56 to 63 atoms): 27 to 347 s each on 16 vCPUs (AMD EPYC, Intel Xeon).", "rev-vdW-DF2 single point on a slab, with a search for lower electronic states, 4 runs (56 to 63 atoms): 19 to 711 s each on 16 vCPUs (AMD EPYC, Intel Xeon).", "r²SCAN+rVV10 single point on a slab, with a search for lower electronic states, 2 runs (56 to 63 atoms): 134 to 245 s each on 16 vCPUs (AMD EPYC, Intel Xeon).", "optB88-vdW single point on a slab, with a search for lower electronic states, 2 runs (56 to 63 atoms): 45 to 140 s each on 16 vCPUs (AMD EPYC, Intel Xeon).", "RPBE single point on a slab, with a search for lower electronic states, 2 runs (56 to 63 atoms): 35 to 65 s each on 16 vCPUs (AMD EPYC, Intel Xeon).", "rev-vdW-DF2 force constants of an adsorbate by finite differences in the DFT code, 2 runs (63 atoms): 220 to 289 s each on 16 vCPUs (AMD EPYC, Intel Xeon)."]}